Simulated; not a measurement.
{"formula": "Sr2SF2", "space_group": "P-3m1", "property": "Bader charges", "method": {"name": "r²SCAN, with Bader's analysis of the density", "program": "our DFT code", "known_error": "In our tests on over 100 crystals, our DFT code's and VASP's mean charges of an element differed by 0.01 e in the median, and by about 0.3 e at most, in perchlorates, where our DFT code's match a calculation with all the electrons."}, "notes": ["A Bader charge is not an oxidation state: in a salt it's usually smaller, and in an alloy it also counts how the atoms share the space.", "Our own script averages the atoms' charges, and gives any maximum of the density on a bond between two like atoms of a non-metal or metalloid to those atoms.", "The remaining notes are on the crystal's structure and ground state.", "The gap in r²SCAN is typically 20 to 30% too narrow, by our tests."], "values": {"mean_charges_e": {"Sr": 1.62, "S": -1.5, "F": -0.87}, "mean_basin_volumes_Å3": {"Sr": 17.8, "S": 34.1, "F": 16.5}}, "structure": {"cell": {"a": 4.163, "c": 6.891}, "sites": [["Sr", "2d", "1/3", "2/3", 0.2573], ["S", "1a", 0, 0, 0], ["F", "2d", "1/3", "2/3", 0.6189]], "relaxed_in": "r²SCAN", "starting_structure": "a calculated one, made by putting other elements into a structure from the Materials Project or the Crystallography Open Database and relaxing it with the learned potential PET-OMat"}, "ground_state": {"method": "r²SCAN", "program": "our DFT code", "energy_above_hull_meV_per_atom": 27, "magnetic_order": "none"}, "run_times": {"this_property": ["Our DFT code, r²SCAN single point with Bader charges (5 atoms, 450 k-points): 5 s on 4 vCPUs (AMD EPYC)."]}}